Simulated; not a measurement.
{"formula": "TiCo4Al", "space_group": "F-43m", "property": "optical response and colour of a metal", "method": {"name": "r²SCAN", "program": "dft", "known_error": "In our tests on 21 metals, its reflectance near 633 nm missed the measured one by 4 percentage points in the median, but by 19 to 28 in copper, TiN and AuAl₂, and in an earlier test by 38 in VN."}, "notes": ["The spectrum is that of independent particles, without local fields or spin–orbit coupling. The free electrons' damping isn't calculated, but taken as 0.1 eV. The transitions between bands are smeared by 0.1 eV, and their lifetimes, which would smooth peaks and dips, are left out.", "A reflectance is a flat surface's at normal incidence, and the colour is that of its mirror reflection in daylight. They and ε are means over polarisations. The film is free-standing and has that mean ε, and the sunlight is AM1.5G. The sphere is far smaller than the wavelength, and a value for a range is a mean over photon energy. The dip is the lowest clear local minimum from 390 to 750 nm, and its place is only rough.", "These are the figures of the magnetic order that is given, and can change much with that order. The plasma energy and colour can be far off if the moments are false.", "The lowest plasmon is taken as the first energy at which ε₁ rises through zero with an ε₂ under 2, or under 5 if that zero is sharp. The strongest peak of energy loss can lie far higher. Over 8 eV ε₁ often grazes zero, so the plasmon can be many eV wide, and another zero could have counted. Its energy hasn't been tested against measurement.", "The remaining notes are on the crystal's structure and ground state.", "r²SCAN puts the magnetic metals Cr, Fe and Co too low in energy beside many of their compounds, so one that has been made can seem unstable, most of all where that element is among its competing phases.", "r²SCAN can give a metal moments that are too large, or that the real one lacks, and can choose the wrong order."], "values": {"unscreened_plasma_energy_of_free_electrons_eV": 3.29, "lowest_plasmon_eV": 16.61, "interband_onset_eV": null, "reflectance_percent": {"450 nm": 59, "550 nm": 56, "633 nm": 62, "650 nm": 63}, "permittivity_at_633_nm": {"ε1": -6.4, "ε2": 25}, "dip_in_reflectance": {"wavelength_nm": 500, "reflectance_percent": 55}, "interband_ε2": {"0.5 eV": 110, "0.75 eV": 71, "1 eV": 48, "1.25 eV": 44, "1.5 eV": 34, "2 eV": 23, "3 eV": 18, "5 eV": 8.4}, "plasmonic_quality_−ε1/ε2_at_633_nm": 0.26, "colour_CIELAB": {"L*": 80, "a*": 4, "b*": -1, "C*": 4}, "sunlight_absorbed_by_an_opaque_piece_percent": 36, "daylight_through_a_10_nm_film_percent": 20, "absorption_of_a_small_sphere_in_water_um2_per_um3": {"400 to 700 nm": 12, "700 to 1350 nm": 3.9}, "mean_interband_ε2_from_800_to_2500_nm": 58}, "structure": {"cell": {"a": 6.645}, "sites": [["Ti", "4a", 0, 0, 0], ["Co", "16e", 0.6252, 0.6252, 0.6252], ["Al", "4c", 0.25, 0.25, 0.25]], "relaxed_in": "r²SCAN", "starting_structure": "a calculated one from the Alexandria database"}, "ground_state": {"method": "r²SCAN", "program": "dft", "energy_above_hull_meV_per_atom": 161, "magnetic_order": "ferrimagnetic"}, "notes_on_the_results": {"notes": ["With the transitions between bands, the lowest plasmon lies at 16.61 eV, where the mean ε₁ rises through zero and ε₂, with the free electrons' part, is 1.0.", "Up to 8 eV, the mean ε₂ of the transitions between bands has a local peak of 5.9 at 6.6 eV. It is already over 1 at 0.3 eV, the lowest energy that is looked at, so no onset is given. A clear window, in which it stays under 1 just above the plasmon, is looked for only where the plasmon lies under 5 eV.", "The absorption of a small sphere of it in water has no strong, clear peak between 0.5 and 5 eV, but rises to 64 μm² per μm³ by 5 eV. The sphere's plasmon needs ε₁ near −3.5 and a small ε₂."]}, "run_times": {"this_property": ["r²SCAN single point with independent-particle optics (6 atoms, 12×12×12 k-mesh, 96 bands, k·p interpolation between the k-points, spin-polarised): 67 s on 4 vCPUs (AMD EPYC)."]}}